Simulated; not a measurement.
{"formula": "Pb3Yb4O12", "space_group": "P-1", "property": "electric field gradients and quadrupole couplings", "method": {"name": "r²SCAN", "program": "dft", "known_error": "In our tests on 74 crystals, none a known magnet or with a U, 83 quadrupole couplings lay typically 10% from the measured ones, but small ones can be far off, and in four salts with nearly degenerate d orbitals Fe's Mössbauer splittings were mostly 1.6 to 3 times too large."}, "notes": ["The gradients are for atoms at rest. Vzz is the tensor's principal value of largest size. A coupling is the size of eQVzz/h, for the isotope's tabulated quadrupole moment Q (Stone, IAEA, INDC(NDS)-0833, 2021). A site's number counts its element's sites in the structure's order.", "Spin–orbit coupling is left out, which can move the gradients at and beside Pb and Yb. In our tests it moved some heavy elements' by next to nothing, and Bi's in Bi₂Se₃ by over half.", "We haven't compared a gradient at Pb1 and Pb2 with measurement, so the known error doesn't cover it.", "The gradients are those of the magnetic state, whose order, uneven filling of the orbitals or slight distortion can give a site a gradient or an asymmetry that the structure's symmetry forbids. Where it makes a site's atoms differ, the largest is given. An NQR line leaves out the hyperfine field of that order, which would split it.", "The remaining notes are on the crystal's structure and ground state.", "r²SCAN binds trivalent Yb too weakly, by about 0.6 eV for each Yb atom beyond its usual error, and divalent YbCl₂ by 0.4, in our tests against measurement. It also puts Yb's filled 4f levels too high, which narrows the gap of a compound of divalent Yb or closes it.", "Beside the open 4f shell of trivalent Ce, Eu or Yb, the gap in r²SCAN usually opens at the 4f levels, and was 4 to 8 times too narrow in our tests on five oxides.", "With spin–orbit coupling a gap in r²SCAN is usually too narrow, so it needn't be nearer the real one than the gap without.", "r²SCAN can choose the wrong magnetic order, or give one to a crystal that really has none."], "caution": "Some of these results are doubtful; see the notes after them.", "structure": {"cell": {"a": 6.36, "b": 6.418, "c": 6.599, "alpha": 100.44, "beta": 98.74, "gamma": 99.42}, "sites": [["Pb", "1a", 0, 0, 0], ["Pb", "2i", 0.1492, 0.6017, 0.3232], ["Yb", "2i", 0.3045, 0.1313, 0.6101], ["Yb", "2i", 0.3967, 0.6997, 0.8628], ["O", "2i", 0.0461, 0.675, 0.8953], ["O", "2i", 0.0761, 0.9239, 0.3163], ["O", "2i", 0.1785, 0.4242, 0.5805], ["O", "2i", 0.3193, 0.0645, 0.9369], ["O", "2i", 0.4238, 0.8169, 0.5731], ["O", "2i", 0.4238, 0.5871, 0.1736]], "relaxed_in": "r²SCAN", "starting_structure": "a guess, made by putting other elements into another crystal's structure, and relaxing or resizing it with learned potentials"}, "values": {"sites": {"Pb1": {"Vzz_1e21_V_per_m2": 23.4, "asymmetry": 0.77}, "Pb2": {"Vzz_1e21_V_per_m2": 16.1, "asymmetry": 0.62}, "Yb1": {"Vzz_1e21_V_per_m2": null}, "Yb2": {"Vzz_1e21_V_per_m2": null}, "O1": {"Vzz_1e21_V_per_m2": 9.21, "asymmetry": 0.86, "Vzz_axis": "at 20° to its shortest bond (to Pb)", "isotope": "17O", "quadrupole_coupling_size_MHz": 5.7, "highest_NQR_line_MHz": 1.54}, "O2": {"Vzz_1e21_V_per_m2": 7.11, "asymmetry": 0.78, "Vzz_axis": "at 19° to its shortest bond (to Pb)", "isotope": "17O", "quadrupole_coupling_size_MHz": 4.4, "highest_NQR_line_MHz": 1.21}, "O3": {"Vzz_1e21_V_per_m2": -5.5, "asymmetry": 0.97, "isotope": "17O", "quadrupole_coupling_size_MHz": 3.4, "highest_NQR_line_MHz": 0.904}, "O4": {"Vzz_1e21_V_per_m2": 7.51, "asymmetry": 0.13, "Vzz_axis": "towards a neighbouring Pb", "isotope": "17O", "quadrupole_coupling_size_MHz": 4.65, "highest_NQR_line_MHz": 1.39}, "O5": {"Vzz_1e21_V_per_m2": 4.7, "asymmetry": 0.16, "Vzz_axis": "towards a neighbouring Pb", "isotope": "17O", "quadrupole_coupling_size_MHz": 2.91, "highest_NQR_line_MHz": 0.868}, "O6": {"Vzz_1e21_V_per_m2": 8.19, "asymmetry": 0.25, "Vzz_axis": "towards a neighbouring Pb", "isotope": "17O", "quadrupole_coupling_size_MHz": 5.07, "highest_NQR_line_MHz": 1.5}}}, "ground_state": {"method": "r²SCAN", "program": "dft", "energy_above_hull_meV_per_atom": 0, "magnetic_order": "antiferromagnetic", "kind_of_order_is_decided_in_this_method": false}, "notes_on_the_results": {"notes": ["In 10²¹ V/m², Vzz comes out as +8.23 (asymmetry 0.42) at Yb1 and +8.82 (asymmetry 0.92) at Yb2. That isn't given as a value, since the f shell may be partly filled, and this calculation can't be relied on for which of its orbitals are filled.", "By Löwdin's projections, O1's p orbital along the axis of Vzz holds 1.49 electrons, and the two across it 1.74 each on average; O4's p orbital along the axis of Vzz holds 1.53 electrons, and the two across it 1.73 each on average; O6's p orbital along the axis of Vzz holds 1.51 electrons, and the two across it 1.73 each on average. These counts move charge from anions to cations, so they compare only between sites with like neighbours, and to about 0.03 electron. In our tests such counts followed large changes of a gradient, but not always those of about 10%.", "Where the asymmetry is near 1, Vzz's sign and axis say little.", "The remaining notes are on the crystal's structure and ground state.", "The magnetic order is undecided, since the lowest states are too close to rank with confidence.", "The ground state's band edges weren't searched for again with spin–orbit coupling, so its gap with that may be too wide."]}, "run_times": {"this_property": ["r²SCAN single point with electric field gradients (38 atoms, 84 k-points, spin-polarised): 7.2 min on 16 vCPUs (Intel Xeon).", "r²SCAN single point (38 atoms, 84 k-points, spin-polarised): 9.5 min on 16 vCPUs (Intel Xeon).", "Together these used 4.5 vCPU-hours."]}}